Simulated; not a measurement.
{"formula": "Pd9Sb2Te", "space_group": "P4/mmm", "property": "Mössbauer parameters", "of": {"nucleus": "121Sb"}, "method": {"name": "r²SCAN", "program": "dft", "known_error": "In our tests its isomer shifts missed 16 measured ones by 0.5 mm/s on average, and its quadrupole couplings missed 83 measured ones of various elements, three of them Sb's, by 10% in the median."}, "notes": ["The parameters are for atoms at rest. Velocities are for the γ ray of 37.13 keV. The coupling is eQVzz, for the ground level's tabulated quadrupole moment Q of −543 mb (Stone, IAEA, INDC(NDS)-0833, 2021).", "The isomer shift is against InSb, from the density at the nucleus by a straight line that is fitted to the measured shifts of 16 sites. In our tests that line put InSb itself at +0.47 mm/s, and not at zero. How well it ranks similar crystals hasn't been tested.", "Spin–orbit coupling is left out, which can move the gradients at and beside Sb and Te. In our tests it moved some heavy elements' by next to nothing, and Bi's in Bi₂Se₃ by over half."], "structure": {"cell": {"a": 4.022, "c": 12.254}, "sites": [["Pd", "1a", 0, 0, 0], ["Pd", "2e", 0, 0.5, 0.5], ["Pd", "2g", 0, 0, 0.3392], ["Pd", "4i", 0, 0.5, 0.1759], ["Sb", "2h", 0.5, 0.5, 0.3313], ["Te", "1c", 0.5, 0.5, 0]], "relaxed_in": "r²SCAN", "starting_structure": "a calculated one from the Alexandria database"}, "values": {"sites": {"Sb": {"isomer_shift_mm_per_s": 0.67, "quadrupole_coupling_mm_per_s": 1.09, "Vzz_1e21_V_per_m2": -2.48, "asymmetry": 0, "Vzz_axis": "along c"}}}, "ground_state": {"method": "r²SCAN", "program": "dft", "energy_above_hull_meV_per_atom": 90, "magnetic_order": "none"}, "notes_on_the_results": {"notes": ["By Löwdin's projections, Sb's valence shell holds 1.61 s and 3.09 p electrons, of which the p orbital along the axis of Vzz holds 1.05 electrons, and the two across it 1.02 each on average. These counts move charge from anions to cations, so they compare only between sites with like neighbours, and to about 0.03 electron. In our tests an imbalance of under 0.2 electron followed the gradient poorly. In a few test crystals an s electron was worth about −19 mm/s of shift, and a p electron +1."]}, "run_times": {"this_property": ["r²SCAN single point with electric field gradients (12 atoms, 968 k-points): 7 s on 16 vCPUs (AMD EPYC).", "r²SCAN single point with electric field gradients (12 atoms, 432 k-points): 32 s on 4 vCPUs (Intel Xeon).", "r²SCAN single point (12 atoms, 432 k-points): 42 s on 4 vCPUs (Intel Xeon).", "Together these used 6.8 vCPU-minutes."]}}